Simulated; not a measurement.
{"formula": "HfPtGa5", "space_group": "P4/mmm", "property": "Bader charges", "method": {"name": "r²SCAN, with Bader's analysis of the density", "program": "our DFT code", "known_error": "In our tests on over 100 crystals, our DFT code's and VASP's mean charges of an element differed by 0.01 e in the median, and by about 0.3 e at most, in perchlorates, where our DFT code's match a calculation with all the electrons."}, "notes": ["Sites are numbered by element in the order of the structure's list, and are given only where an element's atoms differ by 0.05 e or more.", "A Bader charge is not an oxidation state: in a salt it's usually smaller, and in an alloy it also counts how the atoms share the space.", "Our own script averages the atoms' charges, and gives any maximum of the density on a bond between two like atoms of a non-metal or metalloid to those atoms.", "Electrons between the atoms, as in an electride, count as an atom's unless the density has a maximum there.", "The values leave out spin–orbit coupling."], "values": {"mean_charges_e": {"Hf": 1.4, "Pt": -1.38, "Ga": 0.0}, "charges_of_unlike_sites_e": {"Ga1": -0.36, "Ga2": 0.09}, "mean_basin_volumes_Å3": {"Hf": 14.8, "Pt": 22.3, "Ga": 16.6}}, "structure": {"cell": {"a": 4.271, "c": 6.593}, "sites": [["Hf", "1a", 0, 0, 0], ["Pt", "1b", 0, 0, 0.5], ["Ga", "1c", 0.5, 0.5, 0], ["Ga", "4i", 0, 0.5, 0.2861]], "relaxed_in": "r²SCAN", "starting_structure": "a calculated one from the Alexandria database"}, "ground_state": {"method": "r²SCAN", "program": "our DFT code", "energy_above_hull_meV_per_atom": 79, "magnetic_order": "none"}, "run_times": {"this_property": ["Our DFT code, r²SCAN single point with Bader charges (7 atoms, 720 k-points): 30 s on 4 vCPUs (Intel Xeon)."]}}